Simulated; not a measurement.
{"formula": "C4H5FO2", "space_group": "P2_1/c", "property": "spin–orbit splittings at the band edges", "method": {"name": "r²SCAN with spin–orbit coupling", "program": "dft", "known_error": "In our tests on 11 semiconductors with no atom heavier than tellurium, r²SCAN's split-off energies were typically 5% under the measured ones (in Carrier and Wei, arXiv:cond-mat/0403409), while its gaps are usually too narrow, and its spin splittings have had only one test against measurement (Sakano et al., arXiv:1205.3005)."}, "notes": ["The bands, and so the gap, were made self-consistent with spin–orbit coupling, with no atom moved.", "The crystal has an inversion, which with time reversal keeps every level twofold, so no band's spins are split.", "Coordinates of k are in the reciprocal axes of the conventional cell.", "The remaining notes are on the crystal's structure and ground state.", "In a crystal of molecules, the gap in r²SCAN+rVV10 was typically 35 to 45% narrower than by G₀W₀ in our tests."], "structure": {"cell": {"a": 5.018, "b": 9.771, "c": 9.727, "beta": 112.7}, "sites": [["C", "4e", 0.02, 0.0147, 0.2453], ["C", "4e", 0.2365, 0.1069, 0.2444], ["C", "4e", 0.3526, 0.736, 0.6175], ["C", "4e", 0.4124, 0.169, 0.374], ["H", "4e", 0.1539, 0.7331, 0.0262], ["H", "4e", 0.2304, 0.0844, 0.4909], ["H", "4e", 0.2658, 0.1271, 0.1421], ["H", "4e", 0.3217, 0.7334, 0.7222], ["H", "4e", 0.406, 0.6332, 0.5925], ["O", "4e", 0.0414, 0.0216, 0.6514], ["O", "4e", 0.3878, 0.1496, 0.5033], ["F", "4e", 0.1375, 0.0392, 0.8921]], "relaxed_in": "r²SCAN+rVV10", "starting_structure": "a measured one from the Crystallography Open Database"}, "values": {"r²SCAN_gap_without_the_coupling_eV": 3.8, "r²SCAN_gap_with_the_coupling_eV": 3.8, "valence_top_at": "near k = (0.46, 0.04, 0.04)", "conduction_bottom_at": "zone-boundary point k = (0.5, 0, 0)", "valence_spin_splitting_meV": 0, "valence_spin_splitting_coefficient_α_eV_Å": 0, "conduction_spin_splitting_meV": 0, "conduction_spin_splitting_coefficient_α_eV_Å": 0}, "ground_state": {"method": "r²SCAN+rVV10", "program": "dft", "energy_above_hull_meV_per_atom": 218, "magnetic_order": "none"}, "notes_on_the_results": {"notes": ["Without the coupling, neither edge is a threefold level that lies clear of the other bands, so no split-off energy is given.", "The remaining notes are on the crystal's structure and ground state.", "Its volume ends 8% smaller than in the measured structure from which it began. The calculation leaves out thermal and zero-point expansion."]}, "run_times": {"this_property": ["r²SCAN single point, 2 runs (48 atoms): 6 s (24 k-points) and 10 s (96 k-points) on 16 vCPUs (AMD EPYC).", "r²SCAN single point with band energies, 3 runs (48 atoms, 24 k-points): from 8 s (bands at 9 k-points) to 19 s (bands at 68 k-points) on 16 vCPUs, summing to 38 s.", "r²SCAN+SOC single point with band energies (48 atoms, 24 k-points, with a search for the band edges over many further k-points): 22 s on 16 vCPUs (AMD EPYC).", "Together these used 20 vCPU-minutes."]}}